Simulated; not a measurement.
{"formula": "ZrSnS3", "space_group": "P2_1/m", "property": "orbital make-up of the electronic states", "method": {"name": "r²SCAN+rVV10, with Löwdin's projections of the states", "program": "our DFT code", "known_error": "In our tests on 61 crystals, our DFT code and VASP agreed within 0.05 eV on a centre and 1 point on a share nine times in ten, but another choice of orbitals often changes a share by 10 to 60% of itself, and typically moves a centre by 0.1 eV, or by 0.3 for an early metal's d and 0.7 for a metal's p."}, "notes": ["Our DFT code projects the states on free atoms' orbitals, made orthogonal by Löwdin's method, and our own script averages over energy, so counts and shares are approximate.", "A shell's centre is the mean energy of the middle 80% of its filled states, over all its element's atoms, and its marks are the means around their 10% and 90% points. Its count includes its share of the bonds, so a formally empty shell has one too.", "Energies are from the valence-band top, and states are counted down to −17 eV. A shell may have gaps between its marks, so its centre is a mean and needn't be a level. Weight in a distant band can pull a mark far out, and the centre too.", "The shares of the highest filled and the lowest empty state are means over any states that are degenerate with them. Those within 0.3 eV can differ, since a flatter band nearby can outweigh that state.", "The rest of the states lies in shells that aren't named, such as most elements' outer s, or in no orbital, as between the atoms. Most metals' empty p shells aren't projected on, so their neighbours' counts and shares take in part of that weight.", "These states are calculated without spin–orbit coupling, which would split Sn 5p."], "caution": "The crystal's structure or ground state is in some doubt; see the notes after the results.", "structure": {"cell": {"a": 7.215, "b": 3.723, "c": 8.948, "beta": 92.67}, "sites": [["Zr", "2e", 0.0651, 0.25, 0.1909], ["Sn", "2e", 0.4548, 0.25, 0.8016], ["S", "2e", 0.0917, 0.25, 0.6732], ["S", "2e", 0.3743, 0.25, 0.3418], ["S", "2e", 0.7973, 0.25, 0.9804]], "relaxed_in": "r²SCAN+rVV10", "starting_structure": "a calculated one from the Alexandria database"}, "values": {"filled_shells": {"Zr 4d": {"electrons_per_atom": 2.6, "centre_eV": null, "lower_mark_eV": null, "upper_mark_eV": -1.7}, "Sn 5s": {"electrons_per_atom": 1.8, "centre_eV": -5.86, "lower_mark_eV": -10.1, "upper_mark_eV": -1.0}, "Sn 5p": {"electrons_per_atom": 1.7, "centre_eV": null, "lower_mark_eV": null, "upper_mark_eV": -1.8}, "S 3p": {"electrons_per_atom": 4.6, "centre_eV": -3.52, "lower_mark_eV": -5.7, "upper_mark_eV": -1.8}}, "shares_within_0.3_eV_of_the_valence_band_top_percent": {"S 3p": 59, "Sn 5s": 18, "Zr 4d": 12, "Sn 5p": 8, "the rest": 3}, "shares_within_0.3_eV_of_the_conduction_band_bottom_percent": {"Zr 4d": 73, "S 3p": 15, "Sn 5p": 3, "Sn 5s": 1, "the rest": 7}, "shares_of_the_highest_filled_state_percent": {"S 3p": 54, "Zr 4d": 20, "Sn 5s": 14, "Sn 5p": 8, "the rest": 4}, "shares_of_the_lowest_empty_state_percent": {"Zr 4d": 75, "S 3p": 12, "Sn 5p": 4, "the rest": 8}}, "ground_state": {"method": "r²SCAN+rVV10", "program": "our DFT code", "energy_above_hull_meV_per_atom": 80, "magnetic_order": "none"}, "notes_on_the_results": {"notes": ["Part of Zr 4d lies far down, among the s bands, which pull its lower mark down to −11.1 eV, and can pull its centre too, which comes out at −4.30 eV, so neither is given as a value.", "Part of Sn 5p lies far down, among the s bands, which pull its lower mark down to −13.5 eV, and can pull its centre too, which comes out at −5.40 eV, so neither is given as a value.", "The remaining notes are on the crystal's structure and ground state.", "The crystal lies 80 meV per atom above another structure of this formula, a measured one (COD 2001131) in space group Pnma.", "In r²SCAN+rVV10, a gap as narrow as this crystal's is often half the real one, or less."]}, "run_times": {"this_property": ["Our DFT code, r²SCAN+rVV10 single point with density of states (10 atoms, 128 k-points, 840-point k-mesh for the density of states): 23 s on 16 vCPUs (AMD EPYC)."]}}